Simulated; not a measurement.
{"material": "amorphous SiO₂/largely crystalline HfO₂ with an oxide layer of W", "family": "dipole layers between amorphous silica and largely crystalline hafnia", "design": {"dopant": "W", "codopant": null, "share": 50}, "added_cations_1e14_per_cm2": {"W": 7.26}, "method": "Learned potentials made this structure. NEP89 quenched the two films, and PET-MAD relaxed them, and then, with every mass set to 25 u, melted the middle of the stack at 5000 K, held it at 3200 K for 4.5 ps, cooled it to 1400 K in 9 ps and then to 100 K, and relaxed it. r²SCAN at 500 eV (PAW, Γ point, dipole correction) then relaxed it for up to 12 steps, towards 0.12 eV/Å. Atoms tagged 0 stayed where the potentials put them, and those tagged 2 moved as one body. The undoped stacks' and crystalline oxides' values were calculated beforehand in the DFT code, with the same PAW files. A threshold shift is the vacuum step of a blank, which is the same stack with a layer of HfO₂, less this stack's.", "check_against_measurements": "This method missed its check: for six elements, differences between mean shifts were 0.32 V off, where 0.25 was allowed and predicting no change gives 0.44. That supports a large change's direction, and not its size. The other quantities are unchecked. No measured shift was compared for W.", "limits": "There is no silicon channel, gate metal or fixed charge, and the layer was put at the interface by hand. The potentials have no explicit long-range electrostatics. PET-MAD's energies favour large dipoles more than r²SCAN's do, so it probably exaggerates differences between layers. The slab's free faces can set its gap. The melt's height is fixed by an assumed volume for each oxide, which the added thickness mostly repeats.", "note": "This is one small glass. Its step scatters from glass to glass by 0.6 to 1.2 V, depending on the layer, so only the mean of many is a prediction. A state's shares are as the DFT code divides it among the atoms, and another division would give other shares.", "zero_of_the_shifts": "The blank only adds HfO₂ to HfO₂, which should shift nothing, yet its vacuum step lies 0.26 ± 0.05 V from that of the stack with no layer, for an unknown cause. So the zero of these shifts is unsure by about that much, and those from the blank were mostly more negative than the measured ones. This layer's mean shift is negative from the blank and positive from the stack with no layer, so the calculation doesn't show which way it moves a threshold.", "threshold_shift_of_all_cells_V": {"mean": -0.239, "standard_error": 0.08, "cells": 127, "mean_from_the_stack_with_no_layer": 0.022}, "r2SCAN": {"vacuum_step_hafnia_less_silica_eV": -0.973, "slab_gap_eV": 2.929, "highest_filled_state_shares": {"Si": 0.0, "O": 0.95, "Hf": 0.05, "W": 0.0}, "lowest_empty_state_shares": {"Si": 0.01, "O": 0.38, "Hf": 0.01, "W": 0.6}, "threshold_shift_V": -0.275, "largest_force_left_eV_per_angstrom": 0.084, "dopants": {"W": {"effective_coordination_number": 4.41, "oxygen_bond_angstrom": 1.832, "share_of_its_oxygens_on_Si": 0.25, "share_of_its_oxygens_on_Hf": 0.28}}, "Si_O_Si_bridges": 44, "oxygens_on_one_Si": 8, "O_O_bonds": 0}, "structure_from_the_learned_potentials": {"cell_angstrom": [10.5, 10.5, 31.0], "elements": "Si O O O O O O Si O Si O O Si O Si Si O O O O O O O Si O Si Si Si O Si O O Si O Si O O O Si Si O O O O O O Si Si O O O O O O Si Si O O O O O Si Si O O O O Si O Si O Si Hf O O Hf O O Hf Hf Hf O O Hf O O Hf O O O O O O Hf Hf O O Hf O O O O O O O O Hf O O Hf O O Hf Hf O O Hf O O O O O O Hf O Hf O O O Hf O O O Hf Hf Hf Hf O O O O O Hf Hf O W W O O O O O O O O O W O O O O W O O O O O O O O O W O W W W", "tags": "11101010101011101001100101010110001111101001011000011100110100110100000121111222111222112121221211121112111222122122121122212111121221212121222211111111111111111111111111111111", "positions_angstrom": [[7.022, 4.248, 12.188], [1.39, 0.067, 11.388], [4.552, 0.504, 21.872], [4.388, 4.452, 6.243], [0.807, 5.511, 10.254], [7.135, 4.186, 6.176], [1.968, 3.515, 11.62], [8.097, 5.47, 6.551], [6.495, 2.776, 12.611], [2.338, 1.19, 5.987], [6.141, 1.127, 9.988], [5.652, 2.505, 7.62], [5.818, 7.54, 9.78], [7.138, 6.641, 9.938], [9.678, 4.948, 12.63], [0.326, 8.301, 8.612], [10.0, 8.497, 14.344], [5.387, 7.601, 8.22], [7.51, 8.94, 7.154], [5.6, 10.414, 12.251], [8.346, 7.081, 18.169], [2.685, 3.723, 7.955], [7.8, 0.941, 7.744], [0.749, 3.902, 10.621], [9.202, 10.196, 5.598], [5.24, 2.358, 13.535], [0.176, 9.542, 5.93], [2.058, 5.555, 13.863], [9.549, 5.746, 5.85], [3.425, 2.973, 11.225], [9.461, 6.378, 11.89], [5.148, 8.707, 5.958], [6.307, 1.23, 8.392], [0.181, 9.492, 7.544], [4.474, 5.663, 11.721], [5.91, 5.422, 12.428], [9.881, 7.89, 9.844], [4.59, 6.961, 10.722], [7.331, 5.18, 9.298], [5.132, 10.328, 6.215], [8.246, 4.55, 13.224], [1.743, 5.409, 6.015], [5.978, 4.854, 8.456], [4.276, 4.299, 10.855], [0.517, 6.892, 7.822], [3.33, 2.046, 9.882], [3.862, 3.961, 15.63], [0.481, 6.482, 6.248], [0.49, 7.967, 5.462], [2.345, 2.781, 5.529], [3.814, 0.568, 5.669], [6.315, 8.998, 10.227], [1.756, 8.708, 9.351], [9.951, 3.752, 11.555], [2.765, 4.144, 6.385], [6.256, 7.944, 6.89], [7.462, 4.2, 10.59], [1.263, 9.561, 16.318], [8.501, 5.274, 8.126], [3.984, 2.165, 12.497], [6.557, 0.323, 5.552], [7.849, 10.387, 6.483], [5.479, 10.29, 10.668], [8.255, 6.332, 15.388], [1.267, 0.123, 5.357], [0.854, 2.832, 9.408], [5.297, 0.058, 7.84], [2.272, 2.344, 8.7], [1.971, 1.234, 7.57], [5.749, 4.013, 7.066], [7.004, 6.656, 6.271], [0.122, 6.869, 10.899], [9.948, 2.25, 25.207], [4.503, 3.866, 21.392], [7.254, 2.211, 20.126], [0.352, 5.807, 21.556], [5.515, 7.232, 17.948], [3.55, 3.999, 25.634], [2.108, 7.498, 24.112], [4.698, 5.747, 25.2], [2.873, 4.184, 20.012], [3.057, 8.215, 17.907], [7.023, 4.043, 21.979], [9.946, 5.749, 25.216], [5.948, 5.748, 23.615], [5.99, 0.497, 25.582], [8.332, 0.48, 20.352], [9.887, 2.375, 19.641], [8.798, 7.501, 25.643], [4.476, 3.685, 18.635], [8.802, 0.506, 25.642], [9.806, 0.642, 21.688], [8.799, 3.998, 25.638], [4.697, 9.245, 25.206], [0.404, 9.306, 21.535], [0.698, 9.243, 23.631], [7.106, 0.46, 21.987], [3.084, 0.369, 20.393], [10.147, 4.547, 16.487], [0.741, 4.001, 25.58], [4.794, 1.441, 19.624], [6.641, 5.301, 19.73], [3.513, 9.744, 15.271], [3.226, 9.246, 23.818], [9.564, 9.348, 19.895], [10.404, 7.057, 16.734], [5.604, 5.657, 21.473], [8.477, 2.251, 23.818], [0.742, 0.5, 25.58], [7.363, 7.5, 24.109], [6.886, 5.076, 17.107], [3.55, 7.498, 25.633], [9.949, 9.249, 25.218], [8.347, 3.988, 20.309], [8.476, 9.252, 23.831], [3.222, 5.748, 23.817], [8.412, 7.681, 20.161], [0.704, 2.248, 23.625], [4.508, 7.404, 21.75], [1.796, 0.464, 22.018], [0.696, 5.752, 23.629], [3.229, 2.247, 23.824], [5.991, 4.004, 25.581], [5.71, 2.187, 21.496], [3.55, 0.496, 25.637], [3.025, 7.576, 20.313], [6.476, 2.249, 17.358], [2.226, 2.242, 20.293], [1.81, 4.121, 21.912], [7.364, 0.501, 24.114], [1.817, 7.516, 21.998], [8.475, 5.751, 23.828], [5.99, 7.494, 25.576], [5.681, 9.192, 21.499], [7.361, 4.001, 24.109], [0.591, 2.31, 21.512], [4.697, 2.248, 25.213], [1.784, 9.238, 20.112], [5.951, 2.254, 23.63], [2.483, 0.505, 18.274], [0.74, 7.5, 25.59], [5.951, 9.244, 23.624], [2.112, 3.997, 24.108], [2.113, 0.497, 24.11], [9.786, 7.627, 21.755], [3.035, 9.765, 17.12], [10.42, 3.232, 17.848], [4.187, 5.89, 19.731], [9.286, 5.808, 20.235], [1.29, 7.718, 11.67], [4.743, 0.111, 17.278], [4.286, 9.21, 20.043], [1.552, 3.759, 18.375], [9.812, 3.911, 21.742], [4.273, 5.205, 16.588], [4.988, 3.623, 14.518], [8.724, 5.795, 16.93], [5.759, 8.542, 14.284], [8.733, 4.119, 18.292], [3.383, 9.056, 12.698], [0.531, 5.171, 13.495], [4.714, 9.782, 13.824], [2.51, 4.384, 14.868], [3.692, 2.564, 16.461], [10.459, 1.804, 16.925], [7.047, 7.395, 21.764], [7.074, 9.367, 20.018], [3.22, 5.824, 12.751], [1.948, 6.989, 14.68], [1.688, 5.909, 20.018], [3.913, 9.963, 10.323], [5.437, 5.541, 18.07], [5.314, 1.01, 14.437], [0.66, 8.044, 15.488], [4.88, 1.938, 17.808], [2.349, 9.215, 11.073]]}, "structure_after_r2SCAN": {"cell_angstrom": [10.5, 10.5, 31.0], "elements": "Si O O O O O O Si O Si O O Si O Si Si O O O O O O O Si O Si Si Si O Si O O Si O Si O O O Si Si O O O O O O Si Si O O O O O O Si Si O O O O O Si Si O O O O Si O Si O Si Hf O O Hf O O Hf Hf Hf O O Hf O O Hf O O O O O O Hf Hf O O Hf O O O O O O O O Hf O O Hf O O Hf Hf O O Hf O O O O O O Hf O Hf O O O Hf O O O Hf Hf Hf Hf O O O O O Hf Hf O W W O O O O O O O O O W O O O O W O O O O O O O O O W O W W W", "tags": "11101010101011101001100101010110001111101001011000011100110100110100000121111222111222112121221211121112111222122122121122212111121221212121222211111111111111111111111111111111", "positions_angstrom": [[7.057, 4.276, 12.212], [1.394, 0.075, 11.384], [4.481, 0.491, 22.046], [4.388, 4.452, 6.243], [0.817, 5.517, 10.249], [7.135, 4.186, 6.176], [1.996, 3.536, 11.609], [8.097, 5.47, 6.551], [6.511, 2.815, 12.649], [2.338, 1.19, 5.987], [6.144, 1.124, 9.988], [5.652, 2.505, 7.62], [5.821, 7.553, 9.784], [7.137, 6.646, 9.927], [9.727, 4.948, 12.666], [0.326, 8.301, 8.612], [9.925, 8.362, 14.54], [5.387, 7.601, 8.22], [7.51, 8.94, 7.154], [5.58, 10.42, 12.274], [8.405, 7.073, 18.344], [2.685, 3.723, 7.955], [7.8, 0.941, 7.744], [0.767, 3.91, 10.623], [9.202, 10.196, 5.598], [5.255, 2.399, 13.572], [0.176, 9.542, 5.93], [2.099, 5.561, 13.928], [9.549, 5.746, 5.85], [3.453, 2.996, 11.224], [9.515, 6.38, 11.927], [5.148, 8.707, 5.958], [6.307, 1.23, 8.392], [0.181, 9.492, 7.544], [4.495, 5.68, 11.749], [5.939, 5.445, 12.445], [9.897, 7.885, 9.855], [4.603, 6.979, 10.746], [7.332, 5.181, 9.302], [5.132, 10.328, 6.215], [8.284, 4.567, 13.242], [1.743, 5.409, 6.015], [5.978, 4.854, 8.456], [4.305, 4.325, 10.865], [0.517, 6.892, 7.822], [3.342, 2.064, 9.881], [3.916, 3.987, 15.73], [0.481, 6.482, 6.248], [0.49, 7.967, 5.462], [2.345, 2.781, 5.529], [3.814, 0.568, 5.669], [6.33, 9.008, 10.225], [1.758, 8.713, 9.348], [9.986, 3.759, 11.577], [2.765, 4.144, 6.385], [6.256, 7.944, 6.89], [7.484, 4.222, 10.608], [1.254, 9.539, 16.386], [8.501, 5.274, 8.126], [4.008, 2.217, 12.518], [6.557, 0.323, 5.552], [7.849, 10.387, 6.483], [5.494, 10.293, 10.693], [8.299, 6.233, 15.575], [1.267, 0.123, 5.357], [0.858, 2.833, 9.412], [5.297, 0.058, 7.84], [2.272, 2.344, 8.7], [1.971, 1.234, 7.57], [5.749, 4.013, 7.066], [7.004, 6.656, 6.271], [0.15, 6.876, 10.915], [9.854, 2.226, 25.407], [4.459, 3.837, 21.555], [7.221, 2.186, 20.328], [0.306, 5.777, 21.756], [5.52, 7.234, 18.177], [3.456, 3.974, 25.834], [2.013, 7.473, 24.312], [4.604, 5.722, 25.4], [2.837, 4.155, 20.194], [3.073, 8.25, 17.996], [6.963, 4.025, 22.17], [9.852, 5.725, 25.416], [5.854, 5.724, 23.815], [5.896, 0.472, 25.781], [8.27, 0.438, 20.552], [9.875, 2.373, 19.827], [8.704, 7.476, 25.842], [4.465, 3.695, 18.8], [8.707, 0.482, 25.842], [9.739, 0.62, 21.878], [8.705, 3.973, 25.837], [4.603, 9.22, 25.406], [0.346, 9.279, 21.722], [0.603, 9.218, 23.83], [7.031, 0.432, 22.179], [3.029, 0.344, 20.566], [10.16, 4.478, 16.68], [0.647, 3.976, 25.78], [4.75, 1.425, 19.782], [6.625, 5.312, 19.928], [3.537, 9.781, 15.351], [3.131, 9.222, 24.018], [9.509, 9.315, 20.094], [10.48, 6.969, 16.903], [5.557, 5.642, 21.667], [8.383, 2.226, 24.018], [0.647, 0.475, 25.78], [7.269, 7.475, 24.308], [6.898, 5.087, 17.319], [3.456, 7.473, 25.833], [9.854, 9.224, 25.417], [8.306, 3.969, 20.508], [8.382, 9.227, 24.031], [3.128, 5.723, 24.017], [8.366, 7.641, 20.356], [0.61, 2.224, 23.825], [4.435, 7.374, 21.951], [1.731, 0.432, 22.202], [0.602, 5.728, 23.828], [3.134, 2.222, 24.024], [5.897, 3.98, 25.78], [5.656, 2.16, 21.683], [3.456, 0.471, 25.836], [2.975, 7.55, 20.518], [6.477, 2.245, 17.569], [2.185, 2.216, 20.496], [1.752, 4.093, 22.1], [7.27, 0.476, 24.314], [1.743, 7.497, 22.189], [8.381, 5.726, 24.027], [5.896, 7.47, 25.776], [5.617, 9.168, 21.696], [7.267, 3.976, 24.308], [0.538, 2.28, 21.707], [4.602, 2.223, 25.413], [1.734, 9.207, 20.291], [5.856, 2.23, 23.83], [2.448, 0.472, 18.422], [0.646, 7.475, 25.79], [5.857, 9.219, 23.823], [2.018, 3.973, 24.308], [2.019, 0.472, 24.309], [9.718, 7.603, 21.948], [3.011, 9.792, 17.213], [10.418, 3.179, 18.041], [4.155, 5.875, 19.902], [9.258, 5.776, 20.445], [1.32, 7.722, 11.681], [4.722, 0.142, 17.406], [4.237, 9.181, 20.239], [1.559, 3.699, 18.548], [9.752, 3.871, 21.95], [4.336, 5.21, 16.715], [5.012, 3.644, 14.588], [8.744, 5.747, 17.139], [5.745, 8.565, 14.294], [8.74, 4.105, 18.488], [3.363, 9.107, 12.732], [0.58, 5.146, 13.541], [4.694, 9.813, 13.872], [2.567, 4.422, 14.963], [3.737, 2.603, 16.58], [10.427, 1.747, 17.122], [6.977, 7.355, 21.961], [7.02, 9.323, 20.23], [3.254, 5.818, 12.799], [1.956, 6.993, 14.74], [1.66, 5.875, 20.22], [3.928, 9.959, 10.333], [5.426, 5.541, 18.257], [5.327, 1.04, 14.454], [0.659, 7.979, 15.626], [4.866, 1.953, 17.976], [2.359, 9.226, 11.074]]}, "run_times": ["melt and quench of 2 cells with the learned potential PET-MAD, 64 runs (176 atoms): 2,266 to 5,828 s each on 4 vCPUs (AMD EPYC, Intel Xeon).", "r²SCAN relaxation, 126 runs (176 atoms): 113 to 816 s each on 16 vCPUs (AMD EPYC, Intel Xeon).", "HSE06 single point, 4 runs (176 atoms): 574 to 992 s each on 16 vCPUs (AMD EPYC, Intel Xeon).", "r²SCAN relaxation (176 atoms): 554 s on 16 vCPUs (AMD EPYC)."]}